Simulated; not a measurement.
{"formula": "Sc3Al2Ge4", "space_group": "C2/m", "property": "relaxed structure and formation energy", "method": {"name": "r²SCAN", "program": "dft", "known_error": "On alloys and other crystals with few anions or none in our tests, it missed measured formation enthalpies by 0.05 eV per atom and volumes by 1.5% on average. Its competing phases and elements may have used any of our builds. Put on one zero, their energies agreed within 0.13 meV per atom in nine of ten, but about one magnetic run in fifty ended in another state."}, "notes": ["A learned potential took the relaxation's first steps, and DFT finished it. No distortion of lower symmetry was looked for, except any that an order of spins or orbitals brings, so the crystal may be unstable against one.", "The hull is built from a list of measured and predicted phases of these elements, in the same method. Most of those were relaxed by a learned potential and then loosely by DFT, which in a few left the potential's cell as it was.", "In our tests the cohesive energies of 22 transition metals missed by 0.4 eV per atom on average, and a compound carries its elements' errors in proportion.", "The states at the Fermi level are averaged over about 0.1 eV.", "A label such as Sc1 counts that element's sites, in the structure's order.", "The formation energy is relative to hcp Sc (ferromagnetic in r²SCAN, unlike the real metal; the moments lower that metal by about 40 meV per Sc atom), fcc Al and diamond Ge.", "Our list of phases has no other structure of this formula, so none was compared."], "structure": {"cell": {"a": 14.369, "b": 3.994, "c": 6.396, "beta": 112.5}, "sites": [["Sc", "2a", 0, 0, 0], ["Sc", "4i", 0.1305, 0, 0.5834], ["Al", "4i", 0.3277, 0, 0.0143], ["Ge", "4i", 0.2137, 0, 0.2503], ["Ge", "4i", 0.4932, 0, 0.6947]], "relaxed_in": "r²SCAN", "before_relaxation": {"source": "a calculated one from the Alexandria database", "space_group": "C2/m", "cell": {"a": 14.369, "b": 4.044, "c": 6.333, "beta": 112.15}, "sites": [["Sc", "2a", 0, 0, 0], ["Sc", "4i", 0.1278, 0, 0.5949], ["Al", "4i", 0.3297, 0, 0.0096], ["Ge", "4i", 0.2156, 0, 0.2597], ["Ge", "4i", 0.4889, 0, 0.6946]]}}, "values": {"formation_energy_eV_per_atom": -0.613, "energy_above_hull_meV_per_atom": 12, "cohesive_energy_eV_per_atom": 4.48, "band_gap_eV": 0.0, "states_at_fermi_level_per_eV_per_atom": 0.32, "unenhanced_sommerfeld_coefficient_mJ_per_K2_per_mol_of_atoms": 0.76, "density_g_per_cm3": 4.69, "volume_Å3_per_atom": 18.84, "magnetic_order": "none", "dimensions_of_bonding": 3, "is_polar": false, "nearest_neighbours_Å": {"Al–Ge": 2.53, "Sc–Ge": 2.77}, "neighbours": {"Sc1": "6 Ge (4 at 2.77 and 2 at 2.87 Å), 4 Al at 3.21 Å and 2 Sc at 3.48 Å", "Sc2": "7 Ge (3 at 2.81, 2 at 2.88 and 2 at 3.08 Å), 3 Al (1 at 3.11 and 2 at 3.13 Å) and 2 Sc at 3.48 Å", "Al": "4 Ge (1 at 2.53, 2 at 2.54 and 1 at 2.62 Å), 2 Al at 2.95 Å and 5 Sc (1 at 3.11, 2 at 3.13 and 2 at 3.21 Å)", "Ge1": "3 Al (2 at 2.54 and 1 at 2.62 Å) and 4 Sc (1 at 2.81, 1 at 2.87 and 2 at 2.88 Å)", "Ge2": "1 Al at 2.53 Å, 1 Ge at 2.57 Å and 6 Sc (2 at 2.77, 2 at 2.81 and 2 at 3.08 Å)"}, "lowest_mixture_of_other_formulas": [{"formula": "ScAlGe", "space_group": "Cmcm", "share_of_atoms": 0.667, "formation_energy_eV_per_atom": -0.639, "structure_is_from": "the Materials Project"}, {"formula": "ScGe", "space_group": "Cmcm", "share_of_atoms": 0.222, "formation_energy_eV_per_atom": -0.895, "structure_is_from": "the Materials Project"}, {"formula": "Ge", "share_of_atoms": 0.111}], "energy_above_that_mixture_meV_per_atom": 12}, "notes_on_the_results": {"notes": ["The relaxed crystal is itself among the listed phases, one from Alexandria.", "No lower state came from starting with parallel or opposed spins."]}, "run_times": {"relaxation_and_ground_state": ["The learned potential PET-MAD, first guess at the structure, which DFT may not use (9 atoms): 8 s on 4 vCPUs (AMD EPYC).", "r²SCAN single point, 3 runs (9 atoms): from 11 s (240 k-points, light settings) to 20 s (60 k-points, spin-polarised) on 4 vCPUs (AMD EPYC), summing to 44 s.", "r²SCAN single point, 9 runs: from 7 s to 16 s (both of those: 9 atoms, 192 k-points, spin-polarised, light settings) on 16 vCPUs (AMD EPYC), summing to 1.7 min.", "r²SCAN relaxation (9 atoms, 243 k-points, 6 steps): 14 s on 16 vCPUs (AMD EPYC).", "r²SCAN single point with band energies (9 atoms, 288 k-points, bands at 372 k-points): 11 s on 16 vCPUs (AMD EPYC).", "Together these used 38 vCPU-minutes."]}}